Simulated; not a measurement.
{"material": "amorphous SiO₂/largely crystalline HfO₂ with an oxide layer of Y", "family": "dipole layers between amorphous silica and largely crystalline hafnia", "design": {"dopant": "Y", "codopant": null, "share": 50}, "added_cations_1e14_per_cm2": {"Y": 7.26}, "method": "Learned potentials made this structure. NEP89 quenched the two films, and PET-MAD relaxed them, and then, with every mass set to 25 u, melted the middle of the stack at 5000 K, held it at 3200 K for 4.5 ps, cooled it to 1400 K in 9 ps and then to 100 K, and relaxed it. r²SCAN at 500 eV (PAW, Γ point, dipole correction) then relaxed it for up to 12 steps, towards 0.12 eV/Å. Atoms tagged 0 stayed where the potentials put them, and those tagged 2 moved as one body. The undoped stacks' and crystalline oxides' values were calculated beforehand in the DFT code, with the same PAW files. A threshold shift is the vacuum step of a blank, which is the same stack with a layer of HfO₂, less this stack's.", "check_against_measurements": "This method missed its check: for six elements, differences between mean shifts were 0.32 V off, where 0.25 was allowed and predicting no change gives 0.44. That supports a large change's direction, and not its size. The other quantities are unchecked. Measured with Y alone, in other stacks: −0.14 V for 0.1 nm of its oxide, and −0.22 V for 0.7 nm (Zheng et al., IEEE Transactions on Electron Devices, 2022).", "limits": "There is no silicon channel, gate metal or fixed charge, and the layer was put at the interface by hand. The potentials have no explicit long-range electrostatics. PET-MAD's energies favour large dipoles more than r²SCAN's do, so it probably exaggerates differences between layers. The slab's free faces can set its gap. The melt's height is fixed by an assumed volume for each oxide, which the added thickness mostly repeats.", "note": "This is one small glass. Its step scatters from glass to glass by 0.6 to 1.2 V, depending on the layer, so only the mean of many is a prediction. A state's shares are as the DFT code divides it among the atoms, and another division would give other shares.", "zero_of_the_shifts": "The blank only adds HfO₂ to HfO₂, which should shift nothing, yet its vacuum step lies 0.26 ± 0.05 V from that of the stack with no layer, for an unknown cause. So the zero of these shifts is unsure by about that much, and those from the blank were mostly more negative than the measured ones.", "threshold_shift_of_all_cells_V": {"mean": -0.468, "standard_error": 0.07, "cells": 128, "mean_from_the_stack_with_no_layer": -0.203}, "r2SCAN": {"vacuum_step_hafnia_less_silica_eV": -2.053, "slab_gap_eV": 3.993, "highest_filled_state_shares": {"O": 0.95, "Si": 0.03, "Hf": 0.0, "Y": 0.02}, "lowest_empty_state_shares": {"O": 0.39, "Si": 0.0, "Hf": 0.61, "Y": 0.0}, "threshold_shift_V": 0.126, "largest_force_left_eV_per_angstrom": 0.115, "dopants": {"Y": {"effective_coordination_number": 5.27, "oxygen_bond_angstrom": 2.256, "share_of_its_oxygens_on_Si": 0.35, "share_of_its_oxygens_on_Hf": 0.68}}, "Si_O_Si_bridges": 42, "oxygens_on_one_Si": 12, "O_O_bonds": 0}, "structure_from_the_learned_potentials": {"cell_angstrom": [10.5, 10.5, 29.0], "elements": "O O O O Si O O Si Si Si O O Si O O O O Si Si O O O O O Si Si O Si O O O O O Si Si Si O Si Si Si Si O O O O O O Si O O O O O O O O O O Si Si Si O O Si O O Si O O O Si O O O O O Hf O O Hf O O O O Hf O O O O O O O Hf O Hf O Hf O O Hf O O Hf Hf Hf Hf O Hf Hf O O Hf O O Hf O O O O O O Hf Hf O Hf O O O O O Hf Hf Hf O O Hf O Hf O O Hf O O O Y O Y Y O O Y O O O Y O O Y O O Y O Y O", "tags": "10110100000110001001000101100101011111111000110110010101111011101001000121111222212212211111221112221112111221121212212121112112121222221221122211111111111111111111", "positions_angstrom": [[10.486, 6.015, 13.222], [8.428, 9.501, 7.293], [1.276, 2.467, 9.445], [9.031, 4.275, 11.97], [6.46, 1.243, 5.817], [8.817, 7.003, 11.495], [7.334, 5.438, 5.534], [0.918, 10.482, 6.331], [5.293, 10.36, 8.062], [8.407, 6.592, 5.992], [3.147, 2.494, 5.9], [7.298, 2.984, 14.317], [7.451, 7.795, 11.144], [2.041, 4.934, 5.87], [6.105, 4.55, 7.784], [6.341, 0.931, 7.409], [5.36, 0.079, 9.644], [0.314, 2.493, 8.144], [7.405, 8.448, 7.989], [2.564, 7.061, 10.02], [0.814, 1.424, 7.054], [8.409, 8.034, 5.162], [5.873, 8.886, 7.6], [4.858, 5.0, 10.175], [0.693, 5.272, 6.738], [7.161, 9.801, 13.592], [3.887, 8.906, 11.564], [3.574, 0.929, 5.945], [9.287, 2.164, 8.537], [5.278, 2.643, 9.35], [3.861, 0.274, 7.421], [7.562, 8.812, 14.846], [2.281, 0.068, 5.433], [0.381, 9.521, 9.08], [0.889, 7.381, 13.681], [9.722, 5.683, 11.746], [1.609, 6.658, 14.924], [1.074, 6.676, 9.514], [8.97, 1.219, 9.82], [6.377, 4.355, 14.259], [3.061, 7.563, 11.505], [7.872, 6.982, 7.484], [10.147, 10.115, 5.383], [5.003, 0.852, 5.147], [7.285, 9.078, 12.152], [0.174, 8.02, 9.566], [0.218, 3.897, 7.403], [5.842, 1.496, 10.341], [1.404, 10.408, 9.98], [9.927, 5.966, 5.967], [1.153, 6.205, 7.966], [6.283, 6.732, 11.422], [7.592, 0.254, 5.157], [0.093, 8.744, 14.024], [3.555, 4.084, 7.911], [7.504, 1.46, 10.393], [3.828, 6.29, 12.183], [5.596, 4.502, 12.818], [1.184, 1.383, 10.675], [6.264, 4.364, 6.152], [5.181, 5.582, 11.665], [9.448, 10.241, 9.398], [0.332, 5.639, 10.534], [4.898, 4.13, 8.824], [10.028, 1.541, 11.091], [6.743, 2.852, 5.702], [3.355, 4.049, 6.285], [2.112, 1.551, 11.916], [0.94, 9.397, 7.535], [4.732, 4.597, 5.597], [8.635, 9.6, 5.684], [7.451, 8.346, 9.616], [4.513, 9.564, 22.038], [5.866, 0.815, 20.072], [0.821, 7.864, 19.994], [0.679, 0.7, 19.962], [9.351, 4.301, 18.141], [7.282, 0.818, 23.797], [1.984, 9.562, 21.831], [0.742, 2.564, 23.42], [7.282, 7.82, 23.809], [5.492, 4.088, 15.674], [7.282, 4.313, 23.804], [4.838, 4.318, 23.846], [4.478, 0.947, 18.499], [4.838, 7.812, 23.848], [4.517, 2.566, 22.032], [9.812, 4.7, 16.298], [8.452, 0.914, 20.096], [8.043, 4.308, 20.038], [2.782, 4.262, 20.099], [2.803, 2.234, 18.042], [5.987, 2.565, 23.426], [9.76, 9.564, 22.04], [0.797, 4.77, 15.043], [6.11, 10.442, 17.711], [7.085, 2.442, 19.71], [4.84, 0.817, 23.848], [7.233, 6.073, 21.848], [5.985, 9.564, 23.429], [2.314, 3.899, 15.93], [3.286, 7.766, 20.155], [9.472, 9.548, 15.355], [0.737, 6.065, 23.422], [1.794, 2.429, 19.747], [1.927, 9.524, 19.646], [8.35, 7.833, 20.186], [3.399, 7.815, 22.317], [5.981, 6.066, 23.429], [0.145, 2.778, 18.61], [8.149, 2.485, 17.906], [8.646, 7.816, 22.331], [0.665, 9.6, 18.08], [7.232, 9.566, 21.844], [7.007, 6.246, 19.732], [4.516, 6.067, 22.029], [10.094, 4.318, 23.851], [10.263, 0.742, 16.281], [2.035, 7.818, 23.795], [4.474, 1.381, 16.392], [9.762, 6.068, 22.036], [1.896, 6.136, 19.747], [7.102, 9.728, 19.557], [3.181, 0.818, 20.176], [3.402, 4.316, 22.314], [0.416, 2.938, 14.258], [2.889, 6.197, 17.982], [1.988, 2.567, 21.831], [5.957, 8.061, 19.509], [2.035, 4.312, 23.788], [4.394, 7.53, 18.322], [3.404, 0.815, 22.315], [8.65, 4.317, 22.329], [10.095, 0.816, 23.849], [9.764, 2.568, 22.037], [0.74, 9.562, 23.421], [0.162, 5.558, 18.958], [8.652, 0.816, 22.326], [2.035, 0.813, 23.785], [8.098, 6.082, 18.053], [9.887, 0.724, 18.368], [1.986, 6.071, 21.836], [10.093, 7.813, 23.853], [7.237, 2.571, 21.842], [4.531, 9.764, 15.798], [7.254, 5.669, 14.473], [1.847, 1.692, 15.693], [3.774, 0.27, 12.566], [3.518, 9.533, 18.122], [1.716, 7.777, 12.382], [9.798, 7.771, 18.459], [5.244, 7.746, 16.531], [2.854, 0.093, 14.661], [5.379, 5.702, 18.701], [6.521, 2.131, 16.275], [8.559, 9.696, 18.17], [5.675, 10.306, 13.987], [7.343, 6.978, 16.049], [5.541, 2.81, 18.409], [5.304, 1.556, 11.812], [9.126, 2.465, 13.099], [8.4, 0.362, 13.872], [3.972, 4.226, 17.402], [9.393, 7.848, 16.327]]}, "structure_after_r2SCAN": {"cell_angstrom": [10.5, 10.5, 29.0], "elements": "O O O O Si O O Si Si Si O O Si O O O O Si Si O O O O O Si Si O Si O O O O O Si Si Si O Si Si Si Si O O O O O O Si O O O O O O O O O O Si Si Si O O Si O O Si O O O Si O O O O O Hf O O Hf O O O O Hf O O O O O O O Hf O Hf O Hf O O Hf O O Hf Hf Hf Hf O Hf Hf O O Hf O O Hf O O O O O O Hf Hf O Hf O O O O O Hf Hf Hf O O Hf O Hf O O Hf O O O Y O Y Y O O Y O O O Y O O Y O O Y O Y O", "tags": "10110100000110001001000101100101011111111000110110010101111011101001000121111222212212211111221112221112111221121212212121112112121222221221122211111111111111111111", "positions_angstrom": [[10.468, 6.034, 13.087], [8.428, 9.501, 7.293], [1.289, 2.485, 9.432], [8.927, 4.305, 11.859], [6.46, 1.243, 5.817], [8.775, 7.038, 11.452], [7.334, 5.438, 5.534], [0.918, 10.482, 6.331], [5.293, 10.36, 8.062], [8.407, 6.592, 5.992], [3.147, 2.494, 5.9], [7.221, 2.918, 14.12], [7.398, 7.808, 11.114], [2.041, 4.934, 5.87], [6.105, 4.55, 7.784], [6.341, 0.931, 7.409], [5.352, 0.107, 9.646], [0.314, 2.493, 8.144], [7.405, 8.448, 7.989], [2.562, 7.011, 10.008], [0.814, 1.424, 7.054], [8.409, 8.034, 5.162], [5.873, 8.886, 7.6], [4.791, 5.067, 10.11], [0.693, 5.272, 6.738], [7.091, 9.842, 13.505], [3.958, 8.832, 11.484], [3.574, 0.929, 5.945], [9.287, 2.164, 8.537], [5.316, 2.672, 9.372], [3.861, 0.274, 7.421], [7.453, 8.795, 14.709], [2.281, 0.068, 5.433], [0.406, 9.521, 9.082], [0.83, 7.419, 13.577], [9.654, 5.694, 11.65], [1.535, 6.694, 14.823], [1.068, 6.666, 9.502], [8.983, 1.197, 9.796], [6.311, 4.281, 14.074], [3.059, 7.538, 11.472], [7.872, 6.982, 7.484], [10.147, 10.115, 5.383], [5.003, 0.852, 5.147], [7.201, 9.124, 12.068], [0.207, 8.03, 9.588], [0.218, 3.897, 7.403], [5.874, 1.51, 10.336], [1.43, 10.422, 9.981], [9.927, 5.966, 5.967], [1.153, 6.205, 7.966], [6.239, 6.739, 11.406], [7.592, 0.254, 5.157], [-0.018, 8.757, 13.881], [3.555, 4.084, 7.911], [7.532, 1.445, 10.403], [3.789, 6.272, 12.198], [5.521, 4.423, 12.654], [1.197, 1.407, 10.654], [6.264, 4.364, 6.152], [5.128, 5.592, 11.603], [9.467, 10.226, 9.387], [0.28, 5.62, 10.464], [4.898, 4.13, 8.824], [10.048, 1.53, 11.055], [6.743, 2.852, 5.702], [3.355, 4.049, 6.285], [2.136, 1.596, 11.885], [0.94, 9.397, 7.535], [4.732, 4.597, 5.597], [8.635, 9.6, 5.684], [7.431, 8.367, 9.602], [4.32, 9.478, 21.7], [5.711, 0.702, 19.733], [0.67, 7.776, 19.673], [0.532, 0.6, 19.614], [9.177, 4.208, 17.826], [7.089, 0.732, 23.46], [1.791, 9.476, 21.494], [0.549, 2.478, 23.082], [7.088, 7.734, 23.471], [5.408, 3.99, 15.448], [7.088, 4.227, 23.466], [4.645, 4.232, 23.508], [4.298, 0.869, 18.183], [4.645, 7.726, 23.511], [4.324, 2.48, 21.695], [9.767, 4.601, 16.037], [8.288, 0.804, 19.761], [7.863, 4.212, 19.723], [2.631, 4.176, 19.791], [2.64, 2.177, 17.734], [5.794, 2.479, 23.089], [9.567, 9.478, 21.703], [0.754, 4.762, 14.797], [5.935, 10.36, 17.366], [6.924, 2.342, 19.371], [4.647, 0.731, 23.511], [7.04, 5.987, 21.511], [5.792, 9.478, 23.092], [2.277, 3.847, 15.61], [3.124, 7.676, 19.829], [9.368, 9.486, 15.266], [0.544, 5.979, 23.085], [1.632, 2.354, 19.422], [1.755, 9.429, 19.293], [8.177, 7.768, 19.846], [3.206, 7.729, 21.98], [5.788, 5.98, 23.092], [-0.044, 2.718, 18.374], [7.994, 2.364, 17.574], [8.453, 7.73, 21.993], [0.482, 9.482, 17.735], [7.038, 9.48, 21.507], [6.841, 6.163, 19.409], [4.323, 5.981, 21.692], [9.901, 4.232, 23.513], [10.222, 0.758, 16.028], [1.842, 7.732, 23.458], [4.251, 1.29, 16.093], [9.569, 5.982, 21.699], [1.724, 6.034, 19.414], [6.948, 9.648, 19.163], [3.014, 0.74, 19.851], [3.209, 4.23, 21.977], [0.362, 2.954, 13.981], [2.718, 6.087, 17.671], [1.795, 2.481, 21.494], [5.814, 7.982, 19.132], [1.842, 4.226, 23.451], [4.217, 7.42, 18.008], [3.211, 0.729, 21.977], [8.457, 4.231, 21.992], [9.902, 0.73, 23.511], [9.571, 2.482, 21.699], [0.547, 9.476, 23.084], [-0.026, 5.463, 18.679], [8.459, 0.73, 21.989], [1.842, 0.727, 23.448], [7.927, 5.974, 17.74], [9.742, 0.684, 18.046], [1.793, 5.985, 21.498], [9.9, 7.727, 23.515], [7.044, 2.485, 21.505], [4.32, 9.631, 15.539], [7.194, 5.593, 14.25], [1.781, 1.656, 15.309], [3.775, 0.24, 12.366], [3.353, 9.439, 17.801], [1.717, 7.843, 12.325], [9.643, 7.655, 18.157], [5.058, 7.628, 16.224], [2.732, -0.035, 14.346], [5.206, 5.606, 18.425], [6.347, 1.91, 15.917], [8.406, 9.641, 17.73], [5.636, 10.41, 13.938], [7.178, 6.923, 15.792], [5.386, 2.696, 18.098], [5.342, 1.579, 11.807], [9.041, 2.467, 12.937], [8.331, 0.374, 13.822], [3.865, 4.134, 17.108], [9.278, 7.68, 16.049]]}, "run_times": ["melt and quench of 2 cells with the learned potential PET-MAD, 64 runs (164 atoms): 2,638 to 8,267 s each on 4 vCPUs (AMD EPYC, Intel Xeon).", "r²SCAN relaxation, 128 runs (164 atoms): 107 to 719 s each on 16 vCPUs (AMD EPYC, Intel Xeon).", "HSE06 single point, 4 runs (164 atoms): 399 to 619 s each on 16 vCPUs (AMD EPYC, Intel Xeon)."]}